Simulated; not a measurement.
{"formula": "Mg2NiO4", "space_group": "Imma", "property": "band gap", "method": {"name": "HSE06, without phonons or spin–orbit coupling, but for the values that name the coupling", "program": "dft", "known_error": "In our tests on eight compounds of Cr, Fe, Co or Ni without moments, HSE06's gap was always wider than the measured one, by 0.5 to 2.3 eV, about as much as it lay above plain r²SCAN's."}, "notes": ["If this gap lies between the filled and the empty d levels of Ni, HSE06 may overstate it, since in pyrite it sets such levels over 1 eV farther apart than GW does (Zhang and Jiang, 2021, Front. Chem. 9, 747972).", "HSE06's band edges were sought on its k-mesh, at points where the ground state's bands lie at or near their edges, and where its own levels pointed to a narrower gap. So a place that symmetry doesn't fix is usually taken from those bands, and is only rough.", "Coordinates of k are in the reciprocal axes of the conventional cell."], "structure": {"cell": {"a": 5.778, "b": 5.807, "c": 8.365}, "sites": [["Mg", "4a", 0, 0, 0], ["Mg", "4e", 0, 0.25, 0.6068], ["Ni", "4c", 0.25, 0.25, 0.25], ["O", "8h", 0, 0.0339, 0.2494], ["O", "8i", 0.2348, 0.25, 0.0271]], "relaxed_in": "r²SCAN+U (U = 2.4 eV on Ni)", "starting_structure": "a guess, made by putting other elements into another crystal's structure, and relaxing or resizing it with learned potentials"}, "values": {"band_gap_eV": 2.08, "gap_type": "indirect", "valence_top_at": "Γ", "conduction_bottom_at": "near k = (0.42, 0.49, 0)", "least_direct_gap_eV": 2.26, "least_direct_gap_at": "zone-boundary point k = (0, 0, 1)", "band_gap_with_spin_orbit_eV": 2.08}, "ground_state": {"method": "r²SCAN+U", "program": "dft", "energy_above_hull_meV_per_atom": 87, "band_gap_eV": 0.76, "magnetic_order": "none"}, "notes_on_the_results": {"notes": ["Spin–orbit coupling doesn't change the gap in r²SCAN on this structure, and so is taken not to change HSE06's."]}, "run_times": {"this_property": ["HSE06 single point with band energies (14 atoms, 5×5×5 k-mesh, bands at 5 k-points): 57 s on 16 vCPUs (AMD EPYC).", "r²SCAN single point, 2 runs (14 atoms): 4 s (72 k-points) and 10 s (300 k-points) on 4 vCPUs (AMD EPYC).", "r²SCAN single point with band energies (14 atoms, 180 k-points, bands at 154 k-points): 7 s on 16 vCPUs (AMD EPYC).", "r²SCAN single point with band energies, 2 runs (14 atoms, 180 k-points): 10 s (bands at 33 k-points) and 10 s (bands at 23 k-points) on 4 vCPUs (AMD EPYC).", "r²SCAN+SOC single point with band energies (14 atoms, 5×5×5 k-mesh, with a search for the band edges): 96 s on 16 vCPUs (AMD EPYC).", "Together these used 45 vCPU-minutes.", "Of these, the runs added for a hybrid functional used 15 vCPU-minutes.", "Of these, the runs added for a study of the band edges with spin–orbit coupling used 30 vCPU-minutes."]}}